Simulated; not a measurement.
{"formula": "CrSn(SO4)2", "space_group": "C2/m", "property": "band gap and magnetic moments under pressure", "method": {"name": "r²SCAN+U (U = 1 eV on Cr), from cells of slightly less and more volume with the shape and atoms relaxed, at 0 K", "program": "dft", "known_error": "In our tests of r²SCAN on nine mostly stiff crystals without moments, the gap's dE/d ln V was on average 1.0 eV from the measured one and its dE/dP 7 meV per GPa, though a soft crystal's error per GPa can be many times that, and those tests say nothing of a magnet's slopes."}, "notes": ["The slopes leave out spin–orbit coupling, which can change them.", "The remaining notes are on the crystal's structure and ground state.", "In our tests on oxides, the gap in r²SCAN with a U missed measured ones by 0.5 eV on average, and was about as often too wide as too narrow.", "r²SCAN+U can choose the wrong magnetic order, or give one to a crystal that really has none."], "caution": "Some of these results are doubtful; see the notes after them.", "values": {"gap_slope_with_pressure_meV_per_GPa": -6.5, "gap_slope_with_log_volume_eV": 0.34, "least_direct_gap_slope_with_log_volume_eV": 0.28, "log_moment_slope_with_log_volume": 0.04, "hydrostatic_bulk_modulus_GPa": 52.8}, "structure": {"cell": {"a": 8.439, "b": 5.21, "c": 7.381, "beta": 91.99}, "sites": [["Cr", "2a", 0, 0, 0], ["Sn", "2c", 0, 0, 0.5], ["S", "4i", 0.3705, 0, 0.7748], ["O", "4i", 0.26, 0, 0.9194], ["O", "4i", 0.2975, 0, 0.59], ["O", "8j", 0.0241, 0.2663, 0.2109]], "relaxed_in": "r²SCAN+U (U = 1 eV on Cr)", "starting_structure": "a calculated one from the Alexandria database"}, "ground_state": {"method": "r²SCAN+U", "program": "dft", "energy_above_hull_meV_per_atom": 171, "band_gap_eV": 1.56, "band_gap_with_spin_orbit_eV": 1.55, "magnetic_order": "antiferromagnetic"}, "notes_on_the_results": {"notes": ["With 2% less and more volume (steps of 0.02 in ln V), and the shape and atoms relaxed, in the same magnetic order, the pressure changes by +1.08 and −1.03 GPa, which is a bulk modulus of 52.8 GPa. Each 1% of volume changes a by 0.68%, b by 0.11% and c by 0.23%, and the angles too.", "The r²SCAN+U gap changes by −9 meV when squeezed and by +4 meV when stretched, so dE/d ln V is 0.34 eV and dE/dP is −6.5 meV per GPa. The two sides differ, so that slope is rough.", "The least direct gap changes by −8 meV when squeezed and by +3 meV when stretched, so its dE/d ln V is 0.28 eV and its dE/dP is −5.3 meV per GPa. The two sides differ, so that slope is rough.", "The integral of the spin density's size, which is 0.34 μB per atom, changes by −0.09% when squeezed and by +0.09% when stretched, so d ln m/d ln V is 0.04.", "A slope of under 1 eV in the volume is within the method's error, so even its sign is unsure."]}, "run_times": {"this_property": ["r²SCAN+U relaxation in a fixed cell, 9 runs (24 atoms, 128 k-points, spin-polarised): from 35 s (2 steps) to 1.7 min (9 steps) on 16 vCPUs (AMD EPYC), summing to 10 min.", "r²SCAN+U single point with band energies, 3 runs (24 atoms, 128 k-points, bands at 82 k-points, spin-polarised): 32 to 35 s each on 16 vCPUs (AMD EPYC), summing to 1.7 min.", "Together these used 3.2 vCPU-hours."]}}